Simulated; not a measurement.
{"formula": "C16H38N4O4", "space_group": "P-1", "property": "band gap", "method": {"name": "HSE06, without phonons or spin–orbit coupling, but for the values that name the coupling", "program": "dft", "known_error": "In our tests on crystals of molecules or rare-gas atoms, HSE06's gap was 2 to 4.6 eV narrower than our G₀W₀'s and 3.8 narrower than one measured band gap, though 0.3 above one edge of absorption."}, "notes": ["HSE06's band edges were sought on its k-mesh, at points where the ground state's bands lie at or near their edges, and where its own levels pointed to a narrower gap. So a place that symmetry doesn't fix is usually taken from those bands, and is only rough.", "Coordinates of k are in the reciprocal axes of the conventional cell."], "structure": {"cell": {"a": 5.107, "b": 7.286, "c": 13.186, "alpha": 97.2, "beta": 98.46, "gamma": 104.23}, "sites": [["C", "2i", 0.0155, 0.2451, 0.429], ["C", "2i", 0.0522, 0.299, 0.0798], ["C", "2i", 0.1162, 0.4535, 0.0125], ["C", "2i", 0.2222, 0.0507, 0.1707], ["C", "2i", 0.2864, 0.2073, 0.1047], ["C", "2i", 0.3678, 0.2829, 0.7143], ["C", "2i", 0.3942, 0.8039, 0.2612], ["C", "2i", 0.4557, 0.9575, 0.1931], ["H", "2i", 0.0027, 0.36, 0.1527], ["H", "2i", 0.0343, 0.9406, 0.1313], ["H", "2i", 0.134, 0.8127, 0.9596], ["H", "2i", 0.1424, 0.5542, 0.637], ["H", "2i", 0.1638, 0.3906, 0.9396], ["H", "2i", 0.205, 0.4582, 0.3598], ["H", "2i", 0.1778, 0.1117, 0.2444], ["H", "2i", 0.2226, 0.9567, 0.507], ["H", "2i", 0.1783, 0.1695, 0.6808], ["H", "2i", 0.2102, 0.6895, 0.2228], ["H", "2i", 0.304, 0.5644, 0.0511], ["H", "2i", 0.3373, 0.1475, 0.0318], ["H", "2i", 0.3973, 0.8031, 0.5624], ["H", "2i", 0.3329, 0.3615, 0.7852], ["H", "2i", 0.3484, 0.8667, 0.3342], ["H", "2i", 0.375, 0.3407, 0.5739], ["H", "2i", 0.3562, 0.9316, 0.7688], ["H", "2i", 0.4723, 0.3183, 0.1451], ["H", "2i", 0.4996, 0.8946, 0.1195], ["O", "2i", 0.2312, 0.1919, 0.4548], ["O", "2i", 0.419, 0.4176, 0.6441], ["N", "2i", 0.0187, 0.3865, 0.3729], ["N", "2i", 0.2196, 0.8393, 0.5419]], "relaxed_in": "r²SCAN+rVV10", "starting_structure": "a measured one from the Crystallography Open Database"}, "values": {"band_gap_eV": 7.14, "gap_type": "indirect, but nearly direct", "valence_top_at": "near k = (0.38, 0.33, −0.29)", "conduction_bottom_at": "zone-boundary point k = (0, 0, 0.5)", "least_direct_gap_eV": 7.16, "least_direct_gap_at": "near k = (−0.02, 0.21, 0.25)", "band_gap_with_spin_orbit_eV": 7.14}, "ground_state": {"method": "r²SCAN+rVV10", "program": "dft", "energy_above_hull_meV_per_atom": 55, "band_gap_eV": 6.03, "magnetic_order": "none"}, "notes_on_the_results": {"notes": ["Spin–orbit coupling doesn't change the gap in r²SCAN on this structure, and so is taken not to change HSE06's.", "The remaining notes are on the crystal's structure and ground state.", "Its volume ends 9% smaller than in the measured structure from which it began. The calculation leaves out thermal and zero-point expansion."]}, "run_times": {"this_property": ["HSE06 single point with band energies (62 atoms, 16 k-points, bands at 7 k-points): 26 s on 16 vCPUs (AMD EPYC).", "r²SCAN single point, 2 runs (62 atoms): 6 s (24 k-points) and 15 s (96 k-points) on 16 vCPUs (AMD EPYC).", "r²SCAN single point with band energies, 3 runs (62 atoms, 24 k-points): from 7 s (bands at 15 k-points) to 17 s (bands at 70 k-points) on 16 vCPUs (AMD EPYC), summing to 37 s.", "r²SCAN+SOC single point with band energies (62 atoms, 24 k-points, with a search for the band edges over many further k-points): 30 s on 16 vCPUs (Intel Xeon).", "Together these used 30 vCPU-minutes.", "Of these, the runs added for a study of the band edges with spin–orbit coupling (methods run: r²SCAN, r²SCAN+SOC) used 23 vCPU-minutes.", "A calculation may also rest on runs that weren't added for it."]}}